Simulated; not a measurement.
{"formula": "Na2PtBr4", "space_group": "I4/mmm", "property": "Bader charges", "method": {"name": "r²SCAN+rVV10, with Bader's analysis of the density", "program": "our DFT code", "known_error": "In our tests on over 100 crystals, our DFT code's and VASP's mean charges of an element differed by 0.01 e in the median, and by about 0.3 e at most, in perchlorates, where our DFT code's match a calculation with all the electrons."}, "notes": ["A Bader charge is not an oxidation state: in a salt it's usually smaller, and in an alloy it also counts how the atoms share the space.", "Our own script averages the atoms' charges, and gives any maximum of the density on a bond between two like atoms of a non-metal or metalloid to those atoms.", "The values leave out spin–orbit coupling.", "The remaining notes are on the crystal's structure and ground state.", "In our tests on compounds of Rh, Ir, Pd, Pt or Au with oxygen or a halogen, the gap in r²SCAN+rVV10 was typically 30 to 50% narrower than HSE06's, which may itself be too wide.", "With spin–orbit coupling a gap in r²SCAN+rVV10 is usually too narrow, so it needn't be nearer the real one than the gap without."], "values": {"mean_charges_e": {"Na": 0.89, "Pt": 0.3, "Br": -0.52}, "mean_basin_volumes_Å3": {"Na": 10.3, "Pt": 27.4, "Br": 35.9}}, "structure": {"cell": {"a": 7.079, "c": 7.687}, "sites": [["Na", "4d", 0, 0.5, 0.25], ["Pt", "2a", 0, 0, 0], ["Br", "8h", 0.2435, 0.2435, 0]], "relaxed_in": "r²SCAN+rVV10", "starting_structure": "a calculated one from the Alexandria database"}, "ground_state": {"method": "r²SCAN+rVV10", "program": "our DFT code", "energy_above_hull_meV_per_atom": 77, "magnetic_order": "none"}, "run_times": {"this_property": ["Our DFT code, r²SCAN+rVV10 single point with Bader charges (7 atoms, 192 k-points): 19 s on 4 vCPUs (Intel Xeon)."]}}